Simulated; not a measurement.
{"material": "amorphous Ge₂₄S₆₁.₆Te₁₄.₄", "family": "chalcogenide glasses", "design": {"Ge": 24, "As": 0, "Sb": 0, "Si": 0, "Ga": 0, "chalcogens": {"S": 81, "Te": 19}}, "nominal_atomic_percent": {"Ge": 24, "S": 61.56, "Te": 14.44}, "method": "A learned potential (a NEP fitted to r²SCAN-D3) cooled 16 melts of about 400 atoms from 1400 K at 0.5 K/ps in LAMMPS. The melts were cooled under 0.1 GPa, which was then released. The densities and neighbours are the potential's, at 300 K, over the 16 that stayed amorphous. The mean coordination counts an atom's neighbours, which lie within 1.18 times the sum of the covalent radii. The neighbours are counted in the same way. The rest are means over small cells, which the potential quenched faster. r²SCAN-D3 in the DFT code relaxed the atoms without spin, in a cell whose volume the potential had set, and HSE06 was run on the result. A gap lies between a cell's highest filled and lowest empty levels at Γ. The gap without tail states leaves about four orbitals per hundred atoms out of each band. The formation energy is from the elements' crystals, with no correction. The quench is many orders of magnitude faster than any real melt's, and the glass has no hydrogen or pores, so a deposited film may be denser or lighter. This composition may crystallise or unmix when it is really melted. In tests r²SCAN-D3 lowered the potential's resting cells by 20 to 75 meV/atom, so the potential's structures are approximate.", "check_against_measurements": {"summary": "This method's density was compared with 44 bulk chalcogenide glasses. It was 5% low on average and 12% low at worst, and a change between any two was off by 4.4% (root mean square). Between like glasses of one series it did no better than keeping the volume of an atom constant. The error follows the composition, for a reason that is unchecked. Ge–As–Se glasses with at most 25% Ge and at least 60% Se were 6 to 10% too light and GeS₂ 12%, while selenides with 33 to 40% Ge were within 2%, glasses with Ga within about 3%, and tellurides 0 to 5% too light. The number density is the same quantity over the known mean mass, so it has the same errors. No deposited film was compared, and nor was any gap, formation energy or coordination number.", "properties": {"density": {"bar": "met", "least_change_taken_as_resolved": "13%"}, "number density": {"bar": "met", "least_change_taken_as_resolved": "13%"}}}, "density_g_per_cm3": {"mean": 2.987, "standard_error": 0.01}, "atoms_per_nm3": {"mean": 32.35, "standard_error": 0.108}, "mean_coordination": {"mean": 2.5, "standard_error": 0.003}, "formation_energy_ev_per_atom": {"mean": -0.175, "standard_error": 0.004}, "r2scan_gap_ev": {"mean": 1.06, "standard_error": 0.195}, "r2scan_gap_without_tail_states_ev": {"mean": 1.892, "standard_error": 0.022}, "hse06_gap_ev": {"mean": 1.521, "standard_error": 0.279}, "hse06_gap_without_tail_states_ev": {"mean": 2.501, "standard_error": 0.023}, "each_glass_density_g_per_cm3": [3.001, 2.977, 3.001, 2.973, 2.98, 3.037, 3.056, 2.946, 3.048, 2.991, 2.998, 2.939, 2.987, 2.889, 2.974, 2.99], "neighbours": {"Ge": {"Ge": {"number": 0.029, "distance_angstrom": 2.793}, "S": {"number": 3.939, "distance_angstrom": 2.245}, "Te": {"number": 0.061, "distance_angstrom": 2.611}}, "S": {"Ge": {"number": 1.535, "distance_angstrom": 2.245}, "S": {"number": 0.217, "distance_angstrom": 2.059}, "Te": {"number": 0.245, "distance_angstrom": 2.446}}, "Te": {"Ge": {"number": 0.101, "distance_angstrom": 2.611}, "S": {"number": 1.042, "distance_angstrom": 2.446}, "Te": {"number": 0.966, "distance_angstrom": 2.819}}}, "small_cells": {"asked": 6, "relaxed": 6, "with_hse06": 6, "whose_relaxation_ended_early": 0, "with_crystalline_order": 0}, "run_times": ["a learned potential's quench at 0.5 K/ps in LAMMPS, 4 melts to a run, 4 runs (400 to 401 atoms): 6,324 to 6,629 s each on 4 vCPUs (AMD EPYC).", "a learned potential's quench of 6 small cells in LAMMPS (80 atoms): 257 s on 4 vCPUs (AMD EPYC).", "r²SCAN-D3 relaxation, 6 runs (78 to 80 atoms): 130 to 314 s each on 16 vCPUs (AMD EPYC, Intel Xeon).", "r²SCAN-D3 single point, 6 runs (78 to 80 atoms): 7 to 36 s each on 16 vCPUs (AMD EPYC, Intel Xeon).", "HSE06 single point, 6 runs (78 to 80 atoms): 21 to 136 s each on 16 vCPUs (AMD EPYC, Intel Xeon)."]}